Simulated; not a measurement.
{"formula": "Cs2YbF5", "space_group": "C2/m", "property": "band gap", "method": {"name": "HSE06, without phonons or spin–orbit coupling", "program": "dft", "known_error": "We have no test on such magnets, and in our tests on 44 magnetic insulators of 3d metals HSE06 missed the measured gap by 0.7 eV on average."}, "notes": ["Spin–orbit coupling, which is left out, splits a partly filled f shell, and may change this gap markedly.", "Coordinates of k are in the reciprocal axes of the conventional cell.", "The remaining notes are on the crystal's structure and ground state.", "r²SCAN binds trivalent Yb too weakly, by about 0.6 eV for each Yb atom beyond its usual error, and divalent YbCl₂ by 0.4, in our tests against measurement. It also puts Yb's filled 4f levels too high, which narrows the gap of a compound of divalent Yb or closes it.", "r²SCAN can choose the wrong magnetic order, or give one to a crystal that really has none."], "caution": "The crystal's structure or ground state is in some doubt; see the notes after the results.", "structure": {"cell": {"a": 14.819, "b": 6.385, "c": 8.15, "beta": 120.06}, "sites": [["Cs", "4i", 0.0211, 0, 0.7553], ["Cs", "4i", 0.3312, 0, 0.7216], ["Yb", "4i", 0.3155, 0, 0.2176], ["F", "4e", 0.25, 0.25, 0], ["F", "4i", 0.1666, 0, 0.2001], ["F", "4i", 0.4399, 0, 0.1599], ["F", "8j", 0.1328, 0.2591, 0.5797]], "relaxed_in": "r²SCAN", "starting_structure": "a guess, made by putting other elements into another crystal's structure, and relaxing or resizing it with learned potentials"}, "values": {"band_gap_eV": 6.63, "gap_type": "direct", "valence_top_at": "zone-boundary point k = (1, 0, −0.5)", "conduction_bottom_at": "zone-boundary point k = (1, 0, −0.5)", "least_direct_gap_eV": 6.63, "band_gap_with_spin_orbit_eV": null}, "ground_state": {"method": "r²SCAN", "program": "dft", "energy_above_hull_meV_per_atom": 0, "band_gap_eV": 1.14, "band_gap_with_spin_orbit_eV": 0.87, "magnetic_order": "ferromagnetic", "kind_of_order_is_decided_in_this_method": false}, "notes_on_the_results": {"notes": ["Both edges belong to the minority spin.", "The conduction bands are as low at Γ, to within 0.01 eV.", "HSE06 with spin–orbit coupling isn't set up here for magnets. The change that the coupling makes in r²SCAN would leave a gap of 6.35 eV, but what it does to this partly filled shell there needn't hold in HSE06.", "The remaining notes are on the crystal's structure and ground state.", "The magnetic order is undecided, since the lowest states are too close to rank with confidence.", "The gap depends on the order: in r²SCAN and on the same k-points, another state, with opposed spins and no net moment, has a gap that is 0.08 eV wider."]}, "run_times": {"this_property": ["HSE06 single point with band energies (16 atoms, 30 k-points, bands at 4 k-points, spin-polarised): 13 min on 16 vCPUs (Intel Xeon)."]}}